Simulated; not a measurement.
{"formula": "MnRhAs", "space_group": "P-62m", "property": "electric field gradients and quadrupole couplings", "method": {"name": "r²SCAN", "program": "dft", "known_error": "In our tests on 74 crystals, none a known magnet or with a U, 83 quadrupole couplings lay typically 10% from the measured ones, but small ones can be far off, and in four salts with nearly degenerate d orbitals Fe's Mössbauer splittings were mostly 1.6 to 3 times too large."}, "notes": ["The gradients are for atoms at rest. Vzz is the tensor's principal value of largest size. A coupling is the size of eQVzz/h, for the isotope's tabulated quadrupole moment Q (Stone, IAEA, INDC(NDS)-0833, 2021). A site's number counts its element's sites in the structure's order.", "The gradients are those of the magnetic state, whose order, uneven filling of the orbitals or slight distortion can give a site a gradient or an asymmetry that the structure's symmetry forbids. Where it makes a site's atoms differ, the largest is given. An NQR line leaves out the hyperfine field of that order, which would split it.", "The remaining notes are on the crystal's structure and ground state.", "r²SCAN can give a metal moments that are too large, or that the real one lacks, and can choose the wrong order.", "r²SCAN's large moments on Mn made several metals' volumes over 5% too large in our tests."], "caution": "Some of these results are doubtful; see the notes after them.", "structure": {"cell": {"a": 6.472, "c": 3.723}, "sites": [["Mn", "3f", 0.4103, 0, 0], ["Rh", "3g", 0.7465, 0, 0.5], ["As", "1a", 0, 0, 0], ["As", "2d", "1/3", "2/3", 0.5]], "relaxed_in": "r²SCAN", "starting_structure": "a measured one from the Crystallography Open Database"}, "values": {"sites": {"Mn": {"Vzz_1e21_V_per_m2": -1.29, "asymmetry": 0.18, "isotope": "55Mn", "quadrupole_coupling_size_MHz": 10.3, "highest_NQR_line_MHz": 3.08}, "Rh": {"Vzz_1e21_V_per_m2": 1.37, "asymmetry": 0.86}, "As1": {"Vzz_1e21_V_per_m2": -6.32, "asymmetry": 0.0, "Vzz_axis": "along c", "isotope": "75As", "quadrupole_coupling_size_MHz": 47.5, "highest_NQR_line_MHz": 23.8}, "As2": {"Vzz_1e21_V_per_m2": -0.56, "asymmetry": 0.0, "Vzz_axis": "along c", "isotope": "75As", "quadrupole_coupling_size_MHz": 4.22, "highest_NQR_line_MHz": 2.11}}}, "ground_state": {"method": "r²SCAN", "program": "dft", "energy_above_hull_meV_per_atom": 0, "magnetic_order": "antiferromagnetic"}, "notes_on_the_results": {"notes": ["By Löwdin's projections, As1's p orbital along the axis of Vzz holds 1.24 electrons, and the two across it 1.25 each on average; As2's p orbital along the axis of Vzz holds 1.39 electrons, and the two across it 1.30 each on average. These counts move charge from anions to cations, so they compare only between sites with like neighbours, and to about 0.03 electron. So small an imbalance says little about the gradient.", "At Mn and Rh, a coarser mesh of k-points may change the gradient by up to a quarter, or by 0.04 × 10²¹ V/m² where it is small.", "Where the asymmetry is near 1, Vzz's sign and axis say little."]}, "run_times": {"this_property": ["r²SCAN single point with electric field gradients, 2 runs (18 atoms, spin-polarised): 20 s (448 k-points) and 37 s (900 k-points) on 16 vCPUs (AMD EPYC).", "r²SCAN single point (18 atoms, 448 k-points, spin-polarised): 44 s on 16 vCPUs (AMD EPYC).", "Together these used 27 vCPU-minutes."]}}